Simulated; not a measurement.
{"formula": "CsNaGeF6", "space_group": "Pbcm", "property": "effective masses", "method": {"name": "r²SCAN without spin–orbit coupling or phonons, as the bare bands' conductivity masses, averaged over each edge's carriers at 300 K", "program": "The DFT code and BoltzTraP2 26.3.1", "known_error": "We have no test on bands as narrow as its holes', whose masses depend strongly on the functional, and whose real carriers often hop as small polarons, while in our tests the electrons' masses of 12 semiconductors were 8% off HSE06's."}, "notes": ["A carrier's mass is the harmonic mean over directions.", "The distance to the next band is the least at one k-point, among the states within 0.1 eV of the edge.", "Values are capped at 50 mₑ. A heavier mass is only rough, and the interpolation's noise can make it far too light.", "Coordinates of k are in the reciprocal axes of the conventional cell.", "The remaining notes are on the crystal's structure and ground state.", "The gap of a halide in r²SCAN is typically 25 to 35% too narrow, by our tests."], "structure": {"cell": {"a": 6.487, "b": 10.817, "c": 8.219}, "sites": [["Cs", "4c", 0.1683, 0.25, 0], ["Na", "4d", 0.2973, 0.5696, 0.25], ["Ge", "4d", 0.2705, 0.9221, 0.25], ["F", "4d", -0.0036, 0.4704, 0.25], ["F", "4d", 0.1862, 0.7631, 0.25], ["F", "4d", 0.3538, 0.0824, 0.25], ["F", "4d", 0.4611, 0.3765, 0.25], ["F", "8e", 0.2681, 0.5768, 0.5313]], "relaxed_in": "r²SCAN", "starting_structure": "a calculated one from the Materials Cloud three-dimensional crystals database, as copied in the data set Massive Atomic Diversity"}, "values": {"electron_mass_mₑ": 0.61, "electron_masses_by_direction_mₑ": {"along c": 0.58, "along a": 0.61, "along b": 0.63}, "electron_density_of_states_mass_mₑ": 0.6, "effective_density_of_conduction_states_at_300_K_per_cm3": 1.2e+19, "conduction_bottom_at": "Γ", "distance_to_the_next_conduction_band_eV": 0.87, "hole_mass_mₑ": 16, "hole_masses_by_direction_mₑ": {"along c": 5.7, "along a": "over 50", "along b": "over 50"}, "hole_density_of_states_mass_mₑ": 15, "effective_density_of_valence_states_at_300_K_per_cm3": 1.5e+21, "valence_top_at": "zone-boundary point k = (0.5, 0, 0)", "distance_to_the_next_valence_band_eV": 0.0}, "ground_state": {"method": "r²SCAN", "program": "dft", "energy_above_hull_meV_per_atom": 1, "magnetic_order": "none"}, "notes_on_the_results": {"notes": ["Holes, whose edge lies at the zone-boundary point k = (0.5, 0, 0): 5.68 mₑ along c, 95 along a and 350 along b, with a harmonic mean of 15.8. Their density-of-states mass, with all bands and valleys, is 15.0 mₑ. At the edge's own wavevector, the next band lies 0.02 eV lower. Among the states within 0.1 eV of the edge, that vertical distance falls to zero."]}, "run_times": {"this_property": ["r²SCAN single point with band energies, 6 runs (36 atoms, 24 k-points): from 11 s (bands at 9 k-points) to 66 s (bands at 320 k-points) on 16 vCPUs (AMD EPYC), summing to 3.9 min.", "BoltzTraP2, band interpolation and Boltzmann transport (36 atoms, 14 bands, 259 irreducible k-points): 12 s on 4 vCPUs (AMD EPYC).", "Together these used 62 vCPU-minutes."]}}